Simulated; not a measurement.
{"formula": "C12H18BaN8O10", "space_group": "C2", "property": "dielectric response", "method": {"name": "r²SCAN perturbation theory for the field, and r²SCAN+rVV10 finite displacements for the vibrations, at 0 K", "program": "dft"}, "notes": ["Harmonic stretches of bonds to H lie several per cent above the real ones.", "Any group that turns in the real crystal, and would add to the static permittivity, is held here in one orientation.", "The indices and the reflectance, at normal incidence, hold well below the gap and above the vibrations, and the polarisability is by Clausius and Mossotti's relation. A single permittivity is a mean over directions, and the single index and the reflectance follow from the mean electronic permittivity. The principal indices are listed lowest first, and the birefringence is their spread.", "Tensors have x along a and y in the plane of a and b, and a Born tensor is that of the atom at its site's listed position, with a row for each direction of the field. An element's sites are numbered in the structure's order.", "The listed frequencies are harmonic, at Γ and transverse, with each degenerate set given once. Stability away from Γ wasn't calculated.", "The static permittivity is for a cell that keeps its shape, so it leaves out any part from a piezoelectric strain.", "The remaining notes are on the crystal's structure and ground state.", "The gap in r²SCAN+rVV10 is typically 20 to 30% too narrow, by our tests."], "structure": {"cell": {"a": 24.65, "b": 4.641, "c": 8.18, "beta": 103.92}, "sites": [["Ba", "2a", 0, 0.0157, 0], ["C", "4c", 0.0459, 0.4013, 0.3202], ["C", "4c", 0.0859, 0.5329, 0.4742], ["C", "4c", 0.1433, 0.579, 0.4379], ["C", "4c", 0.1857, 0.6966, 0.5834], ["C", "4c", 0.2228, 0.9868, 0.7855], ["C", "4c", 0.2387, 0.5977, 0.6521], ["O", "4c", 0.0213, 0.1706, 0.3399], ["O", "4c", 0.0408, 0.5307, 0.1826], ["O", "4c", 0.0831, 0.7609, 0.8668], ["O", "4c", 0.1218, 0.0471, 0.0711], ["O", "4c", 0.1677, 0.6765, 1.0123], ["N", "4c", 0.0897, 0.346, 0.6246], ["N", "4c", 0.1251, 0.8257, 0.9845], ["N", "4c", 0.1764, 0.9416, 0.668], ["N", "4c", 0.2386, 0.2845, 0.2203], ["H", "4c", 0.052, 0.243, 0.6153], ["H", "4c", 0.0683, 0.7403, 0.4991], ["H", "4c", 0.0971, 0.4721, 0.7322], ["H", "4c", 0.1215, 0.1871, 0.6368], ["H", "4c", 0.137, 0.7236, 0.3293], ["H", "4c", 0.1584, 0.3741, 0.3996], ["H", "4c", 0.199, 0.273, 0.1467], ["H", "4c", 0.2302, 0.161, 0.875], ["H", "4c", 0.2385, 0.9171, 0.3795]], "relaxed_in": "r²SCAN+rVV10", "starting_structure": "a measured one from the Crystallography Open Database"}, "values": {"static_permittivity": 4.76, "electronic_permittivity": 2.63, "ionic_permittivity": 2.13, "refractive_index": 1.62, "principal_refractive_indices": [1.56, 1.621, 1.686], "birefringence": 0.126, "reflectance_below_the_gap": 0.056, "electronic_polarisability_Å3_per_formula_unit": 38.2, "static_permittivity_tensor": [[4.54, 0, 0.13], [0, 5.54, 0], [0.13, 0, 4.21]], "electronic_permittivity_tensor": [[2.65, 0, 0.2], [0, 2.63, 0], [0.2, 0, 2.63]], "born_charges_e": [{"site": "Ba", "mean": 2.72, "tensor": [[2.79, 0, 0.07], [0, 2.65, 0], [0.21, 0, 2.72]]}, {"site": "C1", "mean": 1.65, "tensor": [[0.93, 1.15, 0.4], [0.94, 1.77, -0.35], [0.13, -0.43, 2.24]]}, {"site": "C2", "mean": 0.2, "tensor": [[0.08, -0.12, -0.27], [-0.1, 0.23, -0.41], [-0.34, -0.5, 0.28]]}, {"site": "C3", "mean": 0.12, "tensor": [[0.25, 0.08, -0.07], [0, 0.17, -0.01], [0.13, 0.13, -0.05]]}, {"site": "C4", "mean": 0.14, "tensor": [[0.04, -0.18, 0.2], [-0.02, 0.19, 0.38], [0.12, 0.11, 0.17]]}, {"site": "C5", "mean": 0.28, "tensor": [[0.57, -0.15, 0.22], [-0.25, 0.12, -0.16], [0.23, -0.14, 0.15]]}, {"site": "C6", "mean": -0.06, "tensor": [[-0.03, 0.17, 0.37], [-0.07, -0.2, -0.02], [0.13, 0.14, 0.06]]}, {"site": "O1", "mean": -1.46, "tensor": [[-1.38, -0.72, -0.15], [-0.56, -1.68, -0.16], [0.14, 0.12, -1.32]]}, {"site": "O2", "mean": -1.44, "tensor": [[-0.78, -0.26, -0.07], [-0.13, -1.43, 0.58], [-0.22, 0.47, -2.1]]}, {"site": "O3", "mean": -1.19, "tensor": [[-1.33, 0.02, -0.5], [0.04, -0.79, -0.42], [-0.55, -0.59, -1.45]]}, {"site": "O4", "mean": -1.13, "tensor": [[-0.97, 0.26, 0.01], [0.19, -1.38, -0.61], [-0.05, -0.74, -1.04]]}, {"site": "O5", "mean": -1.02, "tensor": [[-1.43, 0.75, -0.37], [0.69, -0.98, 0.06], [-0.23, 0.02, -0.65]]}, {"site": "N1", "mean": -0.87, "tensor": [[-0.95, 0.21, 0.02], [0.36, -0.85, 0], [-0.03, 0, -0.81]]}, {"site": "N2", "mean": 1.94, "tensor": [[2.11, -0.89, 0.87], [-0.8, 1.9, 0.83], [0.87, 1.05, 1.81]]}, {"site": "N3", "mean": -0.76, "tensor": [[-0.9, 0.31, -0.22], [0.38, -0.83, 0.07], [-0.18, 0.04, -0.55]]}, {"site": "N4", "mean": -0.53, "tensor": [[-0.82, 0.06, -0.51], [-0.13, -0.25, -0.19], [-0.32, -0.1, -0.53]]}, {"site": "H1", "mean": 0.52, "tensor": [[0.91, 0.15, -0.03], [0.03, 0.25, 0.02], [-0.07, 0.03, 0.4]]}, {"site": "H2", "mean": 0.06, "tensor": [[0.06, 0.04, 0.03], [0.01, 0.1, -0.04], [0.05, 0.01, 0.04]]}, {"site": "H3", "mean": 0.53, "tensor": [[0.29, -0.03, -0.13], [-0.06, 0.57, 0.37], [-0.18, 0.54, 0.73]]}, {"site": "H4", "mean": 0.7, "tensor": [[0.92, -0.67, 0.13], [-0.75, 0.99, -0.15], [0.18, -0.16, 0.18]]}, {"site": "H5", "mean": 0.05, "tensor": [[0.05, -0.03, -0.03], [-0.02, 0.04, 0.02], [-0.03, 0.02, 0.05]]}, {"site": "H6", "mean": 0.02, "tensor": [[0.03, 0.05, -0.01], [0.04, -0.06, -0.05], [-0.01, -0.07, 0.1]]}, {"site": "H7", "mean": 0.55, "tensor": [[0.64, 0, 0.2], [0.11, 0.5, 0.12], [0.22, 0.11, 0.51]]}, {"site": "H8", "mean": 0.16, "tensor": [[0.16, 0.03, 0], [0.05, 0.13, -0.06], [-0.02, -0.05, 0.21]]}, {"site": "H9", "mean": 0.18, "tensor": [[0.15, 0, -0.12], [-0.06, 0.17, 0.04], [-0.1, 0, 0.23]]}], "infrared_active_frequencies_cm-1": [45, 49, 58, 61, 71, 76, 82, 89, 92, 94, 95, 102, 103, 110, 117, 125, 132, 134, 142, 145, 157, 163, 166, 169, 179, 183, 186, 201, 210, 210, 226, 232, 246, 252, 321, 332, 350, 351, 372, 377, 441, 448, 500, 514, 533, 536, 630, 634, 663, 666, 686, 689, 715, 715, 721, 722, 737, 739, 784, 795, 805, 810, 817, 818, 822, 828, 853, 862, 865, 882, 943, 943, 954, 954, 984, 986, 1012, 1016, 1072, 1072, 1094, 1094, 1098, 1099, 1136, 1138, 1151, 1156, 1172, 1173, 1230, 1233, 1263, 1266, 1281, 1284, 1308, 1310, 1334, 1335, 1339, 1340, 1354, 1357, 1376, 1377, 1423, 1424, 1431, 1448, 1460, 1461, 1476, 1477, 1511, 1517, 1543, 1554, 1588, 1591, 1596, 1617, 1658, 1669, 1694, 1694, 2644, 2659, 3026, 3026, 3045, 3046, 3080, 3080, 3169, 3169, 3266, 3266, 3269, 3271, 3272, 3274, 3488, 3491], "permittivity_that_each_adds": [0.05, 0.18, 0.01, 0.07, 0.19, 0.01, 0.03, 0.07, 0.08, 0.01, 0.01, 0.02, 0.01, 0.05, 0.03, 0.01, 0.0, 0.11, 0.05, 0.15, 0.05, 0.0, 0.1, 0.0, 0.02, 0.07, 0.01, 0.02, 0.01, 0.01, 0.04, 0.12, 0.07, 0.0, 0.02, 0.01, 0.01, 0.05, 0.03, 0.02, 0.01, 0.0, 0.0, 0.01, 0.02, 0.0, 0.01, 0.0, 0.0, 0.01, 0.0, 0.0, 0.0, 0.0, 0.0, 0.0, 0.0, 0.0, 0.01, 0.01, 0.0, 0.0, 0.0, 0.0, 0.0, 0.0, 0.0, 0.0, 0.0, 0.0, 0.01, 0.0, 0.0, 0.0, 0.0, 0.0, 0.0, 0.0, 0.0, 0.0, 0.0, 0.0, 0.0, 0.0, 0.01, 0.0, 0.0, 0.0, 0.0, 0.0, 0.0, 0.0, 0.0, 0.0, 0.0, 0.0, 0.0, 0.0, 0.03, 0.01, 0.0, 0.0, 0.0, 0.0, 0.0, 0.0, 0.01, 0.01, 0.01, 0.0, 0.0, 0.0, 0.01, 0.0, 0.0, 0.0, 0.02, 0.0, 0.01, 0.0, 0.0, 0.01, 0.0, 0.0, 0.0, 0.0, 0.01, 0.02, 0.0, 0.0, 0.0, 0.0, 0.0, 0.0, 0.01, 0.0, 0.0, 0.0, 0.0, 0.0, 0.0, 0.0, 0.0, 0.0], "other_optical_frequencies_cm-1": [], "highest_polar_longitudinal_frequency_cm-1": 3498}, "ground_state": {"method": "r²SCAN+rVV10", "program": "dft", "energy_above_hull_meV_per_atom": 292, "magnetic_order": "none"}, "notes_on_the_results": {"notes": ["Of the 2.13 that the ions add to the mean permittivity, 0.19 comes from the vibration at 71 cm⁻¹ (kinetic energy 57% O, 16% C and 15% N) and 0.18 from that at 49 cm⁻¹ (76% O and 13% N). The polar vibrations' mean frequency, weighted by what each adds and taken over inverse squares, is 101 cm⁻¹. That leaves out those under 49 cm⁻¹, which together add only 0.05.", "The lowest optical vibration's kinetic energy is 67% O, 18% N and 10% C, and the highest one's 92% H."], "on_the_method": {"known_error": "In our tests against measurements, in r²SCAN, electronic permittivities of main-group and closed-shell compounds were typically 4% too high (65 crystals), and static ones under 20 were 4% off (85, mostly measured at room temperature), but no tested crystal was molecular or hydrogen-bonded."}}, "run_times": {"this_property": ["r²SCAN+rVV10 finite-difference Γ-point phonons with their ground state (49 atoms, 25 k-points): 17 min on 16 vCPUs (Intel Xeon).", "r²SCAN DFPT permittivity and Born charges with their ground state (49 atoms, 25 k-points, further k-points of its own for the field's response): 35 s on 16 vCPUs (Intel Xeon).", "Together these used 4.8 vCPU-hours."]}}